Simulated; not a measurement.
{"film": "amorphous InGaZnO₄ of low density (5.24 g/cm³)", "defect": "one H in an oxygen vacancy", "method": "Plane-wave PAW DFT in VASP 6.6.1, with the potentials In_d, Ga_d_GW, Zn, O and H, at 450 eV, in a periodic amorphous cell of about 72 metal atoms, made self-consistent at the one k-point (¼, ¼, ¼). Each run begins with a rough one in PBEsol, which in a charged cell gives a BRMIX warning, as it starts from neutral atoms. Every run is a single point at a structure that r²SCAN relaxed in our DFT code, in a cell that a learned potential had quenched. A defect's structure is a minimum from a search about one site. It needn't be the lowest there, nor its charge the stable one. The cell has one defect for about 100 O, and a uniform background cancels any charge. Its O are matched to the perfect film's by the least movement, which also names any vacant site, and a distance from the defect is from the nearest of that site and its H. r²SCAN and LAK are meta-GGAs, and HSE06 is a screened hybrid. A shift is a core electron's binding energy, as XPS sees it, less its element's mean in the perfect cell. An initial-state shift has no hole, and is that of the depth of r²SCAN's 1s level, for the metals too. A shift with the hole comes from the cost in total energy of taking an electron from one atom's O 1s, In 3d, Ga 2p or Zn 2p shell and out of the cell, while the valence electrons relax, without spin, and the atoms and the other core electrons are held. That cost less the 1s level's depth is set against its mean over eight O, or two atoms of that metal, drawn at random from the perfect cell, and the difference is added to the initial-state shift. A defect's cell is aligned with the perfect one on the levels of the half of the atoms that lie furthest from the defect. The atoms described are any hydroxyl's O, the nearest metal to any H on metal and, where electrons are trapped, the nearby metal or pair of metals whose spheres gain most s electrons in r²SCAN. Beside an H, those must also match the metals that hold the electrons in our DFT code. If that leaves no O or no metal, the most changed one is added, which is that within 4 Å whose 1s level the defect moves most, up or down. In, Ga and Zn count as bonded to O within 2.65, 2.35 and 2.5 Å, and to H within 2.45, 2.2 and 2.25, and H to O within 1.3.", "film's_making": "The film is modelled by 8 cubic, periodic and stoichiometric cells of 168 atoms, with no surface and no hydrogen of their own. A learned potential cooled each from a melt, at 10 K/ps from 1,900 to 700 K, in a swollen box that it then released, which left it less dense, with wider voids. r²SCAN relaxed the cells to zero pressure, though a cube keeps a shear stress of about 1 GPa, and aged them: it put a vacancy (neutral, and +2) or a proton at each O, or a hydride beside each metal atom, relaxed, undid that and relaxed again, and kept any form that was over 0.04 eV lower with no O–O or metal–metal bond. A wider search can still find lower ones. A sputtered or ALD film isn't made so, and its structure may differ.", "known_errors": "An initial-state shift can have the wrong sign beside a defect: in our first 450 or so defects, r²SCAN's hole added 0.4 to 1.0 eV at a hydroxyl, and took 0.3 to 1.0 eV from a metal with trapped electrons, 0.2 ± 0.1 from a hydride's metal and 0.1 ± 0.2 from an O beside a vacancy. Beside a charged defect that was alone, with no free carriers, the shifts would be roughly 0.2 eV higher for each positive charge and lower for each negative one, which can be 100% of them, and that isn't added. The few drawn atoms leave the zero of the shifts with a hole unsure by about 0.04 eV, or 8% of a shift of 0.5 eV. In five defects' cells, a cutoff of 600 eV or four k-points moved r²SCAN's shifts by at most 0.01 eV, or 2% of their mean size. Between gases, such shifts were within about 5% of those of PySCF with all electrons, though each metal had only two or three gases. No larger cell was tried, and no second code has repeated a film.", "lab_check": "Against hydroxyls' measured O 1s shifts in eight crystalline hydroxides and oxyhydroxides, r²SCAN's were 14% (0.16 eV) off on average, mostly too small, which passes our bar of 25%. LAK's and HSE06's were 12% off. In amorphous InGaZnO₄, ZnGa₂O₄ and ZnAl₂O₄, seven separations of O 1s from a metal's line, less the same in that metal's own oxide, were 92% (0.23 eV) off in r²SCAN, which misses that bar, though the sources themselves scatter by 0.1 to 0.3 eV. The shifts of metal–metal bonds in GaSe and InSe had the right sign and were 33% too small, but are too few for a test. No shift at a vacancy or a hydride was checked.", "series": "XPS shifts: single H atoms in oxygen vacancies in amorphous InGaZnO₄ of low density (5.24 g/cm³)", "cell": {"name": "cell 1, site 128, from a later search", "atoms_with_no_defect": "In24 Ga24 Zn24 O96", "side_Å": 13.43, "film's_density_g/cm³": 5.24}, "charge": "−1", "hydrogen_is": "H on metal", "metals_about_the_vacant_site_in_the_perfect_film": "GaZn2", "atoms_within_4_Å_of_the_defect_or_described_below,_by_their_numbers_in_this_cell,_xyz_in_Å": "the vacant site: 2.22 0.32 0.85; H 167: 0.00 0.00 0.00; Zn 70: 2.65 -0.83 1.76; Ga 46: 1.84 1.63 1.60; Zn 55: 1.51 0.14 -0.57; Zn 61: -1.47 -0.57 -0.61; O 151: -2.39 0.37 0.96; O 89: -0.86 -2.48 -0.59; O 152: 0.90 2.66 0.33; O 83: 2.28 -1.52 -1.19; O 138: 1.19 1.21 -2.18; O 84: -1.85 0.92 -1.84; O 98: 3.33 2.65 2.07; In 16: -0.32 2.46 -1.52; O 131: 2.16 -0.68 3.77; Zn 50: 1.18 -2.84 -0.32; O 126: 0.70 1.85 3.09; O 104: -0.63 -2.02 2.28; O 92: 1.98 -2.75 1.55; O 86: 4.50 -1.69 1.92; Ga 26: -2.54 2.18 1.11; Ga 27: 3.87 -1.16 -1.93; In 22: -2.21 -0.75 2.70; O 129: 4.35 0.66 -2.02; O 78: 5.81 0.92 1.45; O 128: -1.55 3.41 0.04; Ga 42: 4.95 2.19 2.81; In 15: 5.87 0.51 -0.60", "about_this_form": ["Its H is bonded as at charge +1, and metals nearby trap the two further electrons. Except in Ga-rich films with no In, such forms nearly always lie over their site's form at +1 in HSE06, even with the Fermi level at the conduction edge."], "atoms": [{"line": "O 1s of atom 138", "is": "the most changed O within 4 Å", "neighbours_(and_how_many_O_each_metal_has)": "Ga at 1.80 Å (4 O), Zn at 1.96 Å (2 O), In at 2.07 Å (6 O)", "from_the_defect_Å": 2.76, "in_the_perfect_film": "Ga at 1.81 Å (4 O), Zn at 1.86 Å (4 O), In at 2.07 Å (6 O)", "moved_from_there_Å": 0.2, "initial-state_shift_in_r²SCAN_eV": -0.55, "of_which_the_change_from_the_perfect_film_eV": -0.38, "shift_with_the_hole_eV": {"r²SCAN": -0.46, "LAK": -0.46, "HSE06": -0.49}}, {"line": "Zn 2p of atom 55", "is": "the nearest metal to an H on metal", "neighbours": "O at 1.93 and 1.96 Å; H at 1.62 Å; nearest metal Ga at 2.65 Å", "from_the_defect_Å": 1.59, "in_the_perfect_film": "O at 1.86, 1.87, 1.96 and 2.39 Å; nearest metal Ga at 2.71 Å", "moved_from_there_Å": 0.69, "initial-state_shift_in_r²SCAN_eV": 0.48, "of_which_the_change_from_the_perfect_film_eV": 0.56, "shift_with_the_hole_eV": {"r²SCAN": -0.26, "LAK": -0.3, "HSE06": -0.34}}, {"line": "Ga 2p of atom 46", "is": "a metal with a share of the trapped electrons", "neighbours": "O at 1.86, 1.88 and 1.89 Å; nearest metal Zn at 2.59 Å", "from_the_defect_Å": 1.56, "in_the_perfect_film": "O at 1.82, 1.83, 1.83 and 1.85 Å; nearest metal Zn at 3.09 Å", "moved_from_there_Å": 0.27, "s_electrons_gained_in_r²SCAN": 0.06, "initial-state_shift_in_r²SCAN_eV": -0.44, "of_which_the_change_from_the_perfect_film_eV": 0.3, "shift_with_the_hole_eV": {"r²SCAN": -0.92, "LAK": -0.94, "HSE06": -0.99}}, {"line": "Zn 2p of atom 70", "is": "a metal with a share of the trapped electrons", "neighbours": "O at 2.05, 2.05 and 2.08 Å; nearest metal Ga at 2.59 Å", "from_the_defect_Å": 1.52, "in_the_perfect_film": "O at 1.88, 1.97, 1.98 and 2.02 Å; nearest metal Ga at 2.98 Å", "moved_from_there_Å": 0.35, "s_electrons_gained_in_r²SCAN": 0.05, "initial-state_shift_in_r²SCAN_eV": 0.48, "of_which_the_change_from_the_perfect_film_eV": 0.93, "shift_with_the_hole_eV": {"r²SCAN": -0.11, "LAK": -0.06, "HSE06": -0.18}}], "other_atoms_within_4_Å": {"columns": "the atom (and its neighbours), its distance from the defect in Å, its initial-state shift in r²SCAN, and the change in that from the perfect film, in eV", "rows": ["Zn 61 (3 O and 1 H, was 4 O) 1.69 0.02 0.10", "O 151 (InGaZn) 2.60 -0.23 -0.14", "O 89 (In2Zn2) 2.69 -0.14 -0.10", "O 152 (InGa2) 2.74 -0.78 -0.20", "O 83 (GaZn2) 2.75 -0.26 0.11", "O 84 (In2Zn) 2.77 -0.33 -0.07", "O 98 (Ga2Zn) 2.86 -0.64 -0.09", "In 16 (6 O) 2.91 -0.27 -0.05", "O 131 (InGaZn) 3.09 -0.11 -0.06", "Zn 50 (4 O) 3.09 -0.22 0.08", "O 126 (In2Ga) 3.10 -0.59 -0.15", "O 104 (In2Ga) 3.11 -0.65 -0.03", "O 92 (GaZn3) 3.16 0.20 -0.08", "O 86 (Ga2Zn2, was Ga2Zn) 3.22 -0.30 -0.08", "Ga 26 (4 O) 3.53 -0.01 -0.05", "Ga 27 (4 O) 3.56 -0.23 -0.06", "In 22 (5 O) 3.57 -0.65 -0.09", "O 129 (In2Ga, was In2GaZn) 3.59 -0.16 -0.36", "O 78 (InGa2Zn) 3.69 -0.21 -0.06", "O 128 (In2Ga2) 3.74 0.16 -0.04", "Ga 42 (5 O) 3.85 -0.05 -0.03", "In 15 (5 O) 3.94 -0.07 -0.11"]}, "initial-state_shifts_in_r²SCAN_of_the_cell's_95_O": {"mean_change_from_the_perfect_film_of_the_15_within_4_Å_eV": -0.12, "greatest_eV": {"here": 0.72, "at_the_same_sites_in_the_perfect_film": 0.74}, "number_over_+0.8_eV": {"here": 0, "at_the_same_sites_in_the_perfect_film": 0}}, "rough_addition_to_the_shifts_beside_the_defect_if_it_were_alone,_with_no_background_or_free_carriers,_as_a_point_charge_in_the_film's_calculated_static_permittivity_eV": -0.25, "mean_seconds_for_one_hole_on_16_vCPUs,_with_the_last_two_starting_from_r²SCAN's_orbitals": {"the start in PBEsol": 260, "r²SCAN": 378, "LAK": 447, "HSE06": 2591}, "run_times": ["r²SCAN ground state, with core levels and field gradients, in VASP, 2 runs (168 atoms): 564 to 1,159 s each on 16 vCPUs (AMD EPYC).", "single points with a core hole in r²SCAN, then LAK, then HSE06, in VASP, 4 runs (168 atoms): 3,441 to 4,040 s each on 16 vCPUs (AMD EPYC, Intel Xeon).", "LAK ground state, with core levels and field gradients, in VASP (168 atoms): 711 s on 16 vCPUs (Intel Xeon).", "HSE06 ground state, with core levels and field gradients, in VASP (168 atoms): 2,245 s on 16 vCPUs (AMD EPYC)."]}